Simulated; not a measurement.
{"material": "amorphous SiO₂/largely crystalline HfO₂ with an oxide layer of 75% Ba and 25% Nb", "family": "dipole layers between amorphous silica and largely crystalline hafnia", "design": {"dopant": "Nb", "codopant": "Ba", "share": 75}, "added_cations_1e14_per_cm2": {"Ba": 5.44, "Nb": 1.81}, "method": "Learned potentials made this structure. NEP89 quenched the two films, and PET-MAD relaxed them, and then, with every mass set to 25 u, melted the middle of the stack at 5000 K, held it at 3200 K for 4.5 ps, cooled it to 1400 K in 9 ps and then to 100 K, and relaxed it. r²SCAN at 500 eV (PAW, Γ point, dipole correction) then relaxed it for up to 12 steps, towards 0.12 eV/Å. Atoms tagged 0 stayed where the potentials put them, and those tagged 2 moved as one body. The undoped stacks' and crystalline oxides' values were calculated beforehand in the DFT code, with the same PAW files. A threshold shift is the vacuum step of a blank, which is the same stack with a layer of HfO₂, less this stack's.", "check_against_measurements": "This method missed its check: for six elements, differences between mean shifts were 0.32 V off, where 0.25 was allowed and predicting no change gives 0.44. That supports a large change's direction, and not its size. The other quantities are unchecked. No measured shift was compared for Ba. No measured shift was compared for Nb.", "limits": "There is no silicon channel, gate metal or fixed charge, and the layer was put at the interface by hand. The potentials have no explicit long-range electrostatics. PET-MAD's energies favour large dipoles more than r²SCAN's do, so it probably exaggerates differences between layers. The slab's free faces can set its gap. The melt's height is fixed by an assumed volume for each oxide, which the added thickness mostly repeats.", "note": "This is one small glass. Its step scatters from glass to glass by 0.6 to 1.2 V, depending on the layer, so only the mean of many is a prediction. A state's shares are as the DFT code divides it among the atoms, and another division would give other shares.", "zero_of_the_shifts": "The blank only adds HfO₂ to HfO₂, which should shift nothing, yet its vacuum step lies 0.26 ± 0.05 V from that of the stack with no layer, for an unknown cause. So the zero of these shifts is unsure by about that much, and those from the blank were mostly more negative than the measured ones.", "threshold_shift_of_all_cells_V": {"mean": -1.18, "standard_error": 0.075, "cells": 127, "mean_from_the_stack_with_no_layer": -0.92}, "r2SCAN": {"vacuum_step_hafnia_less_silica_eV": -0.807, "slab_gap_eV": 3.591, "highest_filled_state_shares": {"Si": 0.0, "O": 0.93, "Hf": 0.04, "Ba": 0.02, "Nb": 0.0}, "lowest_empty_state_shares": {"Si": 0.0, "O": 0.31, "Hf": 0.07, "Ba": 0.01, "Nb": 0.61}, "threshold_shift_V": -0.72, "largest_force_left_eV_per_angstrom": 0.106, "dopants": {"Ba": {"effective_coordination_number": 5.55, "oxygen_bond_angstrom": 2.73, "share_of_its_oxygens_on_Si": 0.38, "share_of_its_oxygens_on_Hf": 0.58}, "Nb": {"effective_coordination_number": 4.28, "oxygen_bond_angstrom": 1.911, "share_of_its_oxygens_on_Si": 0.0, "share_of_its_oxygens_on_Hf": 0.78}}, "Si_O_Si_bridges": 45, "oxygens_on_one_Si": 6, "O_O_bonds": 0}, "structure_from_the_learned_potentials": {"cell_angstrom": [10.5, 10.5, 30.0], "elements": "Si Si O O Si O Si O Si Si O O O O O O Si O O Si O O Si O O O O O Si O O O O Si O O Si Si O O Si O Si Si O O Si Si O O O O O O Si O O O O O O O Si O O Si O Si Si O O Si O O O Hf Hf O Hf Hf O Hf Hf O O O O O O Hf O O O O O O O O O Hf Hf O O O Hf Hf O O O Hf O O O O Hf O Hf O O Hf Hf O Hf Hf Hf Hf O O O O O Hf O Hf O O O O O Hf O O O Hf O O Ba O O Nb Ba O O O Nb Ba O Ba Ba O Ba O O", "tags": "1010111100011110001000011011000000011001111000111010100111000110000100011122122211121221221112212221211211121222212111221211212111222211212111221111111111111111111", "positions_angstrom": [[10.08, 3.601, 11.411], [3.743, 7.962, 6.337], [8.756, 3.08, 12.158], [6.683, 7.696, 8.232], [9.896, 6.41, 12.157], [1.291, 7.964, 9.619], [8.028, 9.744, 11.155], [2.723, 5.653, 9.429], [7.82, 4.75, 7.39], [2.595, 2.684, 7.667], [5.491, 1.182, 6.504], [3.261, 2.291, 12.276], [5.897, 6.93, 13.277], [5.062, 0.978, 13.613], [6.797, 9.862, 10.088], [7.615, 5.301, 8.909], [2.109, 6.927, 8.647], [10.08, 1.79, 8.503], [6.334, 6.706, 10.696], [6.416, 6.373, 9.117], [4.412, 10.348, 8.466], [3.906, 3.559, 7.986], [4.159, 0.345, 6.929], [8.228, 0.538, 12.091], [7.626, 8.545, 12.152], [9.396, 4.462, 7.227], [5.428, 2.786, 15.489], [7.441, 2.038, 14.125], [6.806, 7.455, 6.621], [1.114, 6.364, 7.515], [6.284, 1.548, 9.0], [2.072, 2.208, 9.103], [2.573, 7.153, 5.485], [4.028, 4.717, 9.107], [5.128, 5.672, 8.454], [10.312, 3.94, 9.822], [10.149, 8.124, 9.74], [6.64, 1.864, 7.435], [7.368, 5.939, 6.365], [3.166, 4.813, 12.894], [3.881, 0.776, 12.429], [0.296, 7.442, 12.949], [8.687, 1.731, 13.098], [9.496, 8.738, 6.692], [3.752, 9.564, 6.037], [1.523, 3.654, 6.993], [5.862, 2.372, 13.987], [0.545, 2.462, 9.593], [4.392, 4.08, 10.554], [0.493, 5.216, 5.297], [8.332, 6.144, 12.604], [6.892, 3.44, 7.158], [0.092, 4.886, 12.264], [9.544, 8.254, 8.254], [1.056, 6.641, 5.923], [9.708, 6.81, 10.567], [9.503, 9.426, 10.499], [0.477, 2.183, 11.221], [3.296, 7.754, 7.902], [2.926, 1.389, 6.776], [8.011, 1.134, 7.037], [4.644, 0.46, 11.008], [4.047, 3.745, 12.127], [10.473, 7.84, 5.74], [5.292, 7.533, 6.005], [9.605, 1.288, 7.009], [10.063, 10.273, 6.627], [5.504, 0.277, 9.652], [0.107, 3.94, 6.289], [7.954, 8.522, 6.15], [10.096, 2.412, 5.901], [7.018, 7.024, 12.17], [0.357, 4.318, 18.856], [7.972, 0.727, 19.352], [1.842, 4.018, 22.886], [8.562, 0.517, 24.268], [5.06, 4.258, 16.881], [4.561, 7.523, 22.692], [3.315, 0.52, 24.277], [5.976, 2.269, 23.167], [5.511, 3.466, 12.852], [1.743, 9.401, 19.219], [2.007, 5.76, 19.527], [9.813, 4.022, 22.681], [8.133, 3.769, 19.336], [9.812, 0.52, 22.685], [4.611, 2.273, 24.644], [0.926, 2.218, 17.028], [4.561, 0.523, 22.689], [0.729, 5.77, 23.167], [4.289, 5.833, 16.14], [2.022, 5.491, 17.482], [10.478, 2.229, 20.902], [9.81, 7.521, 22.682], [1.842, 7.521, 22.887], [3.535, 2.788, 17.415], [9.86, 2.272, 24.641], [7.42, 9.27, 24.691], [7.419, 5.765, 24.696], [0.012, 5.932, 17.183], [5.976, 9.27, 23.169], [2.692, 3.778, 19.842], [3.269, 9.195, 20.579], [2.169, 2.27, 24.703], [9.721, 7.424, 20.455], [9.625, 0.352, 20.47], [5.293, 4.539, 18.863], [2.17, 9.27, 24.702], [0.434, 9.242, 21.049], [3.314, 7.52, 24.279], [7.091, 0.519, 22.876], [4.561, 4.027, 22.692], [1.841, 0.52, 22.889], [5.785, 9.345, 21.014], [0.728, 2.269, 23.171], [5.266, 2.266, 20.977], [2.881, 7.36, 16.757], [5.881, 5.756, 20.999], [9.86, 9.266, 24.642], [8.565, 7.516, 24.268], [9.688, 4.101, 20.51], [7.418, 2.267, 24.69], [4.438, 0.407, 20.552], [4.658, 7.537, 20.453], [0.728, 9.269, 23.17], [7.209, 5.591, 19.107], [7.092, 4.02, 22.877], [3.442, 7.228, 18.794], [6.915, 4.99, 17.026], [0.8, 7.486, 19.092], [7.088, 7.517, 22.884], [3.314, 4.019, 24.278], [9.86, 5.767, 24.639], [8.564, 4.017, 24.266], [0.559, 5.742, 21.042], [2.713, 0.974, 19.407], [4.611, 5.77, 24.653], [5.336, 0.073, 18.788], [2.168, 5.77, 24.698], [4.522, 4.16, 20.647], [3.393, 5.928, 20.953], [8.915, 6.574, 18.332], [4.613, 9.272, 24.648], [5.974, 5.767, 23.175], [3.958, 8.322, 15.383], [2.868, 10.175, 12.952], [1.31, 3.595, 14.526], [8.509, 5.857, 20.764], [9.953, 4.616, 15.935], [2.029, 2.515, 18.432], [3.427, 7.374, 12.944], [6.252, 7.584, 19.059], [8.485, 8.962, 20.2], [0.963, 7.325, 16.03], [6.995, 9.588, 18.956], [6.554, 7.263, 15.72], [7.227, 9.468, 17.173], [8.747, 2.567, 17.015], [0.649, 9.513, 14.324], [0.235, 0.172, 18.884], [4.394, 0.183, 16.325], [9.967, 1.447, 14.013], [2.442, 9.323, 17.382]]}, "structure_after_r2SCAN": {"cell_angstrom": [10.5, 10.5, 30.0], "elements": "Si Si O O Si O Si O Si Si O O O O O O Si O O Si O O Si O O O O O Si O O O O Si O O Si Si O O Si O Si Si O O Si Si O O O O O O Si O O O O O O O Si O O Si O Si Si O O Si O O O Hf Hf O Hf Hf O Hf Hf O O O O O O Hf O O O O O O O O O Hf Hf O O O Hf Hf O O O Hf O O O O Hf O Hf O O Hf Hf O Hf Hf Hf Hf O O O O O Hf O Hf O O O O O Hf O O O Hf O O Ba O O Nb Ba O O O Nb Ba O Ba Ba O Ba O O", "tags": "1010111100011110001000011011000000011001111000111010100111000110000100011122122211121221221112212221211211121222212111221211212111222211212111221111111111111111111", "positions_angstrom": [[10.003, 3.647, 11.314], [3.743, 7.962, 6.337], [8.603, 3.146, 11.923], [6.683, 7.696, 8.232], [9.792, 6.438, 12.104], [1.274, 7.933, 9.641], [7.996, 9.754, 11.082], [2.728, 5.662, 9.431], [7.82, 4.75, 7.39], [2.595, 2.684, 7.667], [5.491, 1.182, 6.504], [3.181, 2.256, 12.098], [5.718, 7.034, 13.153], [4.933, 0.94, 13.503], [6.803, 9.811, 9.974], [7.615, 5.301, 8.909], [2.109, 6.927, 8.647], [10.08, 1.79, 8.503], [6.308, 6.741, 10.67], [6.416, 6.373, 9.117], [4.412, 10.348, 8.466], [3.906, 3.559, 7.986], [4.159, 0.345, 6.929], [8.124, 0.611, 11.916], [7.566, 8.61, 12.125], [9.396, 4.462, 7.227], [5.313, 2.59, 15.461], [7.305, 2.072, 13.937], [6.806, 7.455, 6.621], [1.114, 6.364, 7.515], [6.284, 1.548, 9.0], [2.072, 2.208, 9.103], [2.573, 7.153, 5.485], [4.028, 4.717, 9.107], [5.128, 5.672, 8.454], [10.361, 3.988, 9.748], [10.125, 8.106, 9.742], [6.64, 1.864, 7.435], [7.368, 5.939, 6.365], [2.942, 4.788, 12.747], [3.78, 0.752, 12.302], [0.268, 7.485, 12.772], [8.56, 1.822, 12.904], [9.496, 8.738, 6.692], [3.752, 9.564, 6.037], [1.523, 3.654, 6.993], [5.712, 2.319, 13.917], [0.547, 2.484, 9.578], [4.397, 4.088, 10.542], [0.493, 5.216, 5.297], [8.241, 6.23, 12.606], [6.892, 3.44, 7.158], [-0.04, 4.912, 12.215], [9.544, 8.254, 8.254], [1.056, 6.641, 5.923], [9.598, 6.788, 10.5], [9.5, 9.416, 10.5], [0.398, 2.223, 11.193], [3.296, 7.754, 7.902], [2.926, 1.389, 6.776], [8.011, 1.134, 7.037], [4.646, 0.393, 10.961], [3.9, 3.736, 12.072], [10.473, 7.84, 5.74], [5.292, 7.533, 6.005], [9.605, 1.288, 7.009], [10.063, 10.273, 6.627], [5.518, 0.255, 9.621], [0.107, 3.94, 6.289], [7.954, 8.522, 6.15], [10.096, 2.412, 5.901], [6.929, 7.101, 12.15], [-0.251, 4.254, 18.497], [7.35, 0.684, 19.059], [1.189, 3.941, 22.515], [7.908, 0.44, 23.897], [4.561, 4.151, 16.582], [3.907, 7.446, 22.322], [2.662, 0.442, 23.906], [5.322, 2.192, 22.796], [5.302, 3.508, 12.918], [1.11, 9.343, 18.824], [1.392, 5.679, 19.155], [9.159, 3.944, 22.311], [7.525, 3.7, 19.022], [9.158, 0.443, 22.315], [3.958, 2.196, 24.273], [0.297, 2.162, 16.673], [3.907, 0.446, 22.319], [0.075, 5.692, 22.797], [3.709, 5.671, 15.82], [1.383, 5.4, 17.077], [9.885, 2.158, 20.546], [9.156, 7.444, 22.312], [1.188, 7.444, 22.517], [2.899, 2.735, 16.915], [9.206, 2.195, 24.271], [6.766, 9.193, 24.321], [6.765, 5.688, 24.326], [-0.615, 5.943, 16.855], [5.322, 9.192, 22.799], [2.107, 3.703, 19.414], [2.641, 9.106, 20.166], [1.515, 2.193, 24.332], [9.1, 7.352, 20.073], [9.021, 0.285, 20.114], [4.725, 4.39, 18.532], [1.516, 9.193, 24.331], [-0.181, 9.17, 20.665], [2.66, 7.442, 23.908], [6.437, 0.442, 22.505], [3.908, 3.95, 22.321], [1.187, 0.442, 22.518], [5.145, 9.281, 20.642], [0.075, 2.192, 22.8], [4.626, 2.184, 20.623], [2.296, 7.251, 16.399], [5.247, 5.673, 20.631], [9.207, 9.189, 24.271], [7.911, 7.439, 23.898], [9.089, 4.029, 20.157], [6.764, 2.19, 24.32], [3.78, 0.342, 20.191], [4.023, 7.461, 20.082], [0.074, 9.192, 22.8], [6.6, 5.522, 18.834], [6.438, 3.942, 22.506], [2.867, 7.099, 18.406], [6.373, 4.98, 16.763], [0.209, 7.415, 18.713], [6.434, 7.44, 22.513], [2.66, 3.942, 23.908], [9.206, 5.69, 24.268], [7.91, 3.94, 23.896], [-0.055, 5.68, 20.665], [2.106, 0.907, 19.003], [3.957, 5.693, 24.283], [4.72, 0.051, 18.459], [1.514, 5.693, 24.328], [3.892, 4.074, 20.29], [2.763, 5.842, 20.585], [8.306, 6.573, 18.072], [3.959, 9.195, 24.277], [5.32, 5.69, 22.804], [3.402, 8.195, 15.052], [2.735, 10.177, 12.804], [1.043, 3.724, 14.528], [7.896, 5.785, 20.454], [9.364, 4.642, 15.597], [1.436, 2.447, 18.026], [3.194, 7.36, 12.574], [5.634, 7.522, 18.719], [7.863, 8.908, 19.882], [0.354, 7.317, 15.73], [6.376, 9.558, 18.675], [6.016, 7.23, 15.609], [6.595, 9.466, 16.882], [8.156, 2.592, 16.676], [0.458, 9.604, 14.156], [-0.392, 0.118, 18.504], [3.936, 0.06, 15.993], [9.838, 1.57, 13.812], [1.87, 9.241, 17.009]]}, "run_times": ["melt and quench of 2 cells with the learned potential PET-MAD, 64 runs (163 atoms): 2,901 to 10,385 s each on 4 vCPUs (AMD EPYC, Intel Xeon).", "r²SCAN relaxation, 127 runs (163 atoms): 127 to 1,508 s each on 16 vCPUs (AMD EPYC, Intel Xeon).", "HSE06 single point, 4 runs (163 atoms): 476 to 915 s each on 16 vCPUs (AMD EPYC, Intel Xeon)."]}